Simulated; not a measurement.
{"material": "PdIn on InP(110)", "family": "semiconductors under one contact", "design": {"semiconductor": "InP", "face": "(110)", "contact": "PdIn"}, "name": "PdIn on InP(110)", "semiconductor": "InP", "semiconductor_face": "(110)", "contact": "PdIn", "contact_structure": "CsCl type", "contact_space_group": "Pm-3m", "spin": "none, so any magnetic order is left out", "terminating_element": null, "segregated_element": null, "method": "Periodic cells of alternating semiconductor and contact, each with two interfaces and its own orientation of the contact, which takes the strain. The learned potential PET-MAD chose each cell's endings and arrangement. Our DFT code then relaxed all but the semiconductor's middle in r²SCAN (PAW, 480 eV). A barrier joins r²SCAN's Fermi level to the bulk's HSE06 band edges through the electrostatic potential in that middle, with spin–orbit coupling in the valence edge. It and the interface energy are means of the cell's two interfaces. The interface energy is against the bulk semiconductor and the strained contact, whose strain energy is the learned potential's, at the chemical potentials given, and against the pure element for any added atoms. A relaxation has settled once its forces are under 0.12 eV/Å and the next step promises under 0.03 eV, or once they are under 0.35 eV/Å and two steps have gained under 0.03 eV.", "check_against_measurements": {"summary": "The calculated electron barriers were compared with 84 published values, for cleanly laid metals and a few silicides on 16 semiconductors, and their difference between two semiconductors under one contact was 0.42 eV off (root mean square), or 0.38 eV without two partly finished cases. Diamond, SiC, GaN and ZnO were then set aside, as their barriers had been 0.6 to 1.2 eV off in separate checks of changing the contact, and on the other eleven it was 0.30 eV off, against 0.58 eV for predicting none, with barriers that were 0.16 eV too low on average, and nearly 0.4 eV on ZnS, ZnTe and CdTe. The difference between two contacts on one III–V crystal was worse than predicting none, and so was that between two nitrides or other such compounds on Si or Ge. On Ge, counting a later comparison, six of the seven contacts that were calculated under 0.35 eV measure 0.49 to 0.60. The ordered alloys, InAs, GaSb, AlSb, AlP, BP, BAs, BeTe, CdSe, the polar faces of CdS, compound contacts on any of these but Si and Ge, hole barriers, interface energies and the effect of changing the face are unchecked.", "properties": {"electron barrier": {"bar": "missed, with an error in a change of 0.42 eV, against a bar of 0.40 and 1.50 for predicting no change, once two partly finished cases are counted", "least_change_taken_as_resolved": "0.45 eV"}}, "failed": {"a barrier's change between two contacts on one III–V crystal": "an error in a change of 0.22 eV, against a bar of 0.40 and 0.17 for predicting no change", "a barrier's change between two nitrides or other such compounds on Si or Ge": "an error in a change of 0.36 eV, against a bar of 0.40 and 0.26 for predicting no change"}}, "notes": ["every interface is clean and at 0 K; the search lets the outer 3 to 4 Å of each crystal mix, which for a reactive metal can take up most or all of the contact, as that may be only 11 Å thick", "the search is short and can miss the lowest arrangement, and the barriers have no image lowering or band bending", "the k-mesh is shifted to leave out the zone's centre, so states at a band's very edge aren't sampled; a negative barrier means that the Fermi level lies in the band, and its size is rough", "VASP supplied the band edges' small steps from the k-mesh to the true extrema, and the spin–orbit shift"], "electron_barrier_eV": 0.42, "hole_barrier_eV": 0.92, "hse06_band_gap_eV": 1.34, "interface_energy_J_per_m2": 0.8, "values_are": "means over the cells", "cells_without_a_result": 0, "barrier_standard_error_eV": 0.07, "barrier_standard_error_is": "from the 0.14 eV by which such a contact's cells usually scatter", "chemical_potentials_against_the_elements_eV": {"In": -0.38, "P": -0.38, "Pd": -0.76}, "cells": [{"contact_face": "(100)", "contact_strains_percent": [4.3, -1.6], "area_angstrom2": 98.6, "formula": "In101P56Pd38", "electron_barrier_eV": 0.4, "hole_barrier_eV": 0.94, "interface_energy_J_per_m2": 0.73, "k_mesh": [4, 4, 1], "largest_force_eV_per_angstrom": 0.052, "relaxation_settled": true, "thickest_mixed_layer_angstrom": 0.0, "contact_atoms": 83, "contact_atoms_over_3.6_angstrom_from_the_semiconductors": 63, "structure_from_the_learned_potential": {"lattice_angstrom": [[8.349, 5.904, 0.0], [-8.349, 5.904, 0.0], [-0.739, -1.006, 45.121]], "species": ["In", "In", "In", "In", "In", "In", "In", "In", "In", "Pd", "Pd", "Pd", "Pd", "Pd", "Pd", "Pd", "Pd", "Pd", "In", "In", "In", "In", "In", "In", "In", "In", "In", "Pd", "P", "In", "P", "P", "P", "In", "In", "In", "In", "In", "P", "In", "In", "P", "P", "P", "P", "P", "P", "P", "In", "In", "In", "In", "In", "In", "P", "In", "In", "P", "P", "P", "In", "In", "In", "In", "P", "P", "P", "P", "In", "In", "In", "In", "P", "P", "P", "P", "In", "In", "In", "In", "P", "P", "P", "P", "In", "In", "In", "In", "P", "P", "P", "P", "In", "In", "In", "In", "P", "P", "P", "P", "In", "In", "In", "In", "P", "P", "P", "P", "P", "P", "P", "In", "In", "P", "In", "In", "In", "In", "In", "In", "P", "P", "P", "P", "P", "P", "P", "In", "P", "In", "In", "In", "In", "In", "In", "P", "P", "P", "In", "P", "Pd", "In", "In", "In", "In", "In", "In", "In", "In", "In", "Pd", "Pd", "Pd", "Pd", "Pd", "Pd", "Pd", "Pd", "Pd", "In", "In", "In", "In", "In", "In", "In", "In", "In", "Pd", "Pd", "Pd", "Pd", "Pd", "Pd", "Pd", "Pd", "Pd", "In", "In", "In", "In", "In", "In", "In", "In", "In", "Pd", "Pd", "Pd", "Pd", "Pd", "Pd", "Pd", "Pd", "Pd"], "cartesian_positions_angstrom": [[-1.388, 8.724, -19.398], [-0.338, 4.088, -19.395], [3.331, 9.361, -19.406], [0.501, 11.398, -19.372], [4.27, 4.763, -19.377], [6.143, 7.408, -19.337], [2.329, 2.163, -19.322], [1.563, 6.774, -19.344], [-3.177, 6.126, -19.282], [-0.7, 6.379, -17.909], [0.912, 9.158, -17.871], [-2.729, 3.834, -17.771], [3.939, 7.002, -17.734], [-5.501, 5.707, -17.695], [2.008, 4.488, -17.68], [0.034, 1.802, -17.644], [-3.826, 8.454, -17.689], [6.547, 5.112, -17.646], [-1.367, 8.61, -16.359], [3.31, 9.299, -16.298], [-0.368, 4.145, -16.267], [1.587, 6.82, -16.067], [2.344, 2.006, -16.079], [4.25, 4.828, -16.066], [0.476, 11.295, -16.065], [6.132, 7.388, -16.004], [-3.286, 6.016, -15.937], [-0.811, 6.449, -14.858], [-4.165, 4.485, -13.742], [2.011, 8.758, -13.623], [0.068, 10.428, -13.628], [-0.111, 4.453, -13.577], [4.266, 4.367, -13.549], [-2.163, 2.866, -13.524], [-1.969, 8.765, -13.52], [2.073, 3.012, -13.508], [-4.185, 5.893, -11.565], [4.218, 5.896, -11.502], [2.122, 7.36, -11.498], [0.042, 0.034, -11.504], [0.005, 5.924, -11.468], [2.108, 1.51, -11.455], [6.28, 7.368, -11.415], [-2.082, 7.369, -11.416], [-4.172, 4.439, -9.44], [0.013, 10.328, -9.425], [0.016, 4.425, -9.388], [4.177, 4.438, -9.393], [2.102, 8.852, -9.407], [-2.085, 2.968, -9.363], [2.101, 2.953, -9.356], [-2.09, 8.871, -9.354], [-4.171, 5.892, -7.32], [0.005, 11.796, -7.317], [2.091, 7.384, -7.313], [0.008, 5.906, -7.301], [4.176, 5.912, -7.3], [6.269, 7.373, -7.297], [-6.255, 7.363, -7.293], [-2.082, 7.368, -7.293], [-2.087, 8.855, -5.218], [2.087, 2.952, -5.218], [2.087, 8.855, -5.218], [-2.087, 2.952, -5.218], [-4.174, 4.428, -5.218], [0.0, 10.331, -5.218], [0.0, 4.428, -5.218], [4.174, 4.428, -5.218], [0.0, 0.0, -3.131], [4.174, 5.904, -3.131], [-4.174, 5.904, -3.131], [0.0, 5.904, -3.131], [-2.087, 7.38, -3.131], [-6.262, 7.38, -3.131], [2.087, 7.38, -3.131], [6.262, 7.38, -3.131], [2.087, 2.952, -1.044], [-2.087, 2.952, -1.044], [-2.087, 8.855, -1.044], [2.087, 8.855, -1.044], [0.0, 10.331, -1.044], [4.174, 4.428, -1.044], [-4.174, 4.428, -1.044], [0.0, 4.428, -1.044], [4.174, 5.904, 1.044], [0.0, 5.904, 1.044], [-8.349, 5.904, 1.044], [-4.174, 5.904, 1.044], [-6.262, 7.38, 1.044], [6.262, 7.38, 1.044], [-2.087, 7.38, 1.044], [2.087, 7.38, 1.044], [-2.087, 2.952, 3.131], [2.087, 8.855, 3.131], [2.087, 2.952, 3.131], [-2.087, 8.855, 3.131], [4.174, 4.428, 3.131], [0.0, 4.428, 3.131], [0.0, 10.331, 3.131], [-4.174, 4.428, 3.131], [0.0, 5.904, 5.218], [-4.174, 5.904, 5.218], [4.174, 5.904, 5.218], [0.0, 0.0, 5.218], [6.262, 7.38, 5.218], [2.087, 7.38, 5.218], [-6.262, 7.38, 5.218], [-2.087, 7.38, 5.218], [-4.178, 4.409, 7.291], [-0.007, 4.414, 7.291], [-0.004, 10.321, 7.296], [-2.097, 8.862, 7.302], [2.083, 2.951, 7.304], [4.167, 4.428, 7.311], [2.081, 8.843, 7.318], [-2.094, 2.939, 7.322], [-0.022, 5.914, 9.352], [-4.181, 5.901, 9.355], [8.331, 5.913, 9.365], [4.167, 5.892, 9.408], [-2.104, 7.384, 9.391], [-6.267, 7.37, 9.387], [2.081, 7.371, 9.422], [6.242, 7.382, 9.436], [-0.026, 4.406, 11.41], [-0.013, 10.31, 11.416], [-4.182, 4.447, 11.447], [2.062, 2.962, 11.468], [4.18, 4.397, 11.498], [2.098, 8.879, 11.502], [-2.074, 8.837, 11.504], [-2.126, 2.928, 11.565], [-4.226, 5.952, 13.497], [0.084, 5.798, 13.514], [-0.116, 11.708, 13.528], [-2.031, 7.301, 13.545], [1.939, 1.483, 13.568], [2.121, 7.458, 13.62], [4.059, 5.787, 13.625], [-2.117, 1.521, 13.739], [1.235, 3.471, 14.848], [-1.24, 3.038, 15.935], [-0.174, 10.321, 16.006], [2.514, 8.313, 16.061], [-2.065, 7.757, 16.064], [-3.971, 4.934, 16.063], [3.629, 3.846, 16.064], [-6.672, 7.067, 16.266], [5.353, 6.318, 16.299], [0.67, 5.636, 16.348], [0.237, 8.044, 17.646], [-1.788, 5.465, 17.664], [-4.304, 7.418, 17.692], [-6.264, 4.719, 17.644], [-3.47, 2.736, 17.684], [-2.361, 9.924, 17.743], [-0.695, 0.867, 17.782], [2.944, 6.179, 17.865], [1.337, 3.405, 17.898], [-1.145, 3.162, 19.278], [3.598, 3.8, 19.337], [-3.965, 5.083, 19.318], [-0.151, 10.338, 19.334], [-2.03, 7.675, 19.367], [2.545, 8.417, 19.37], [-6.654, 7.019, 19.386], [5.354, 6.393, 19.4], [0.646, 5.753, 19.395], [-1.656, 5.398, 20.977], [0.255, 8.048, 20.996], [-6.21, 4.762, 20.997], [1.209, 3.46, 20.929], [2.993, 6.103, 20.962], [-3.448, 2.83, 20.943], [-4.343, 7.364, 20.957], [-2.446, 9.972, 20.943], [-0.658, 0.841, 20.934], [-3.914, 5.083, 22.605], [-2.07, 7.697, 22.581], [-0.189, 10.348, 22.56], [-1.116, 3.129, 22.524], [0.718, 5.747, 22.58], [2.587, 8.372, 22.581], [-6.702, 7.069, 22.549], [3.527, 3.772, 22.509], [5.366, 6.41, 22.527], [-1.565, 5.397, 24.187], [0.233, 8.062, 24.164], [-6.227, 4.793, 24.197], [1.229, 3.458, 24.138], [3.112, 6.04, 24.136], [-3.415, 2.789, 24.169], [-4.445, 7.375, 24.165], [-2.535, 10.03, 24.134], [-0.676, 0.84, 24.112]]}, "structure_relaxed_in_r2scan": {"lattice_angstrom": [[8.349, 5.904, 0.0], [-8.349, 5.904, 0.0], [-0.728, -0.998, 45.181]], "species": ["In", "In", "In", "In", "In", "In", "In", "In", "In", "Pd", "Pd", "Pd", "Pd", "Pd", "Pd", "Pd", "Pd", "Pd", "In", "In", "In", "In", "In", "In", "In", "In", "In", "Pd", "P", "In", "P", "P", "P", "In", "In", "In", "In", "In", "P", "In", "In", "P", "P", "P", "P", "P", "P", "P", "In", "In", "In", "In", "In", "In", "P", "In", "In", "P", "P", "P", "In", "In", "In", "In", "P", "P", "P", "P", "In", "In", "In", "In", "P", "P", "P", "P", "In", "In", "In", "In", "P", "P", "P", "P", "In", "In", "In", "In", "P", "P", "P", "P", "In", "In", "In", "In", "P", "P", "P", "P", "In", "In", "In", "In", "P", "P", "P", "P", "P", "P", "P", "In", "In", "P", "In", "In", "In", "In", "In", "In", "P", "P", "P", "P", "P", "P", "P", "In", "P", "In", "In", "In", "In", "In", "In", "P", "P", "P", "In", "P", "Pd", "In", "In", "In", "In", "In", "In", "In", "In", "In", "Pd", "Pd", "Pd", "Pd", "Pd", "Pd", "Pd", "Pd", "Pd", "In", "In", "In", "In", "In", "In", "In", "In", "In", "Pd", "Pd", "Pd", "Pd", "Pd", "Pd", "Pd", "Pd", "Pd", "In", "In", "In", "In", "In", "In", "In", "In", "In", "Pd", "Pd", "Pd", "Pd", "Pd", "Pd", "Pd", "Pd", "Pd"], "cartesian_positions_angstrom": [[-1.395, 8.716, -19.408], [-0.344, 4.104, -19.41], [3.326, 9.368, -19.423], [0.495, 11.39, -19.385], [4.261, 4.767, -19.396], [6.13, 7.419, -19.324], [2.32, 2.189, -19.328], [1.563, 6.792, -19.364], [-3.172, 6.13, -19.31], [-0.698, 6.386, -17.94], [0.907, 9.15, -17.866], [-2.712, 3.861, -17.804], [3.899, 6.996, -17.763], [-5.526, 5.73, -17.764], [1.989, 4.531, -17.698], [0.046, 1.812, -17.688], [-3.805, 8.446, -17.746], [6.526, 5.095, -17.684], [-1.38, 8.608, -16.354], [3.321, 9.312, -16.329], [-0.368, 4.139, -16.267], [1.577, 6.858, -16.063], [2.353, 2.037, -16.109], [4.248, 4.827, -16.07], [0.456, 11.331, -16.078], [6.121, 7.396, -16.033], [-3.31, 6.015, -15.959], [-0.835, 6.445, -14.87], [-4.174, 4.468, -13.739], [2.004, 8.738, -13.607], [0.089, 10.447, -13.624], [-0.125, 4.415, -13.57], [4.28, 4.349, -13.543], [-2.176, 2.835, -13.517], [-1.928, 8.778, -13.506], [2.086, 2.991, -13.511], [-4.187, 5.889, -11.561], [4.222, 5.882, -11.503], [2.119, 7.341, -11.481], [0.048, 0.037, -11.491], [0.005, 5.897, -11.469], [2.112, 1.508, -11.443], [6.277, 7.357, -11.4], [-2.079, 7.357, -11.416], [-4.173, 4.437, -9.434], [0.011, 10.325, -9.42], [0.017, 4.421, -9.379], [4.18, 4.435, -9.389], [2.099, 8.849, -9.404], [-2.083, 2.968, -9.361], [2.107, 2.953, -9.352], [-2.09, 8.864, -9.357], [-4.172, 5.893, -7.32], [0.005, 11.794, -7.318], [2.094, 7.386, -7.308], [0.011, 5.907, -7.302], [4.18, 5.91, -7.303], [6.27, 7.376, -7.293], [-6.257, 7.366, -7.289], [-2.084, 7.37, -7.291], [-2.087, 8.855, -5.218], [2.087, 2.952, -5.218], [2.087, 8.855, -5.218], [-2.087, 2.952, -5.218], [-4.174, 4.428, -5.218], [0.0, 10.331, -5.218], [0.0, 4.428, -5.218], [4.174, 4.428, -5.218], [0.0, 0.0, -3.131], [4.174, 5.904, -3.131], [-4.174, 5.904, -3.131], [0.0, 5.904, -3.131], [-2.087, 7.38, -3.131], [-6.262, 7.38, -3.131], [2.087, 7.38, -3.131], [6.262, 7.38, -3.131], [2.087, 2.952, -1.044], [-2.087, 2.952, -1.044], [-2.087, 8.855, -1.044], [2.087, 8.855, -1.044], [0.0, 10.331, -1.044], [4.174, 4.428, -1.044], [-4.174, 4.428, -1.044], [0.0, 4.428, -1.044], [4.174, 5.904, 1.044], [0.0, 5.904, 1.044], [-8.349, 5.904, 1.044], [-4.174, 5.904, 1.044], [-6.262, 7.38, 1.044], [6.262, 7.38, 1.044], [-2.087, 7.38, 1.044], [2.087, 7.38, 1.044], [-2.087, 2.952, 3.131], [2.087, 8.855, 3.131], [2.087, 2.952, 3.131], [-2.087, 8.855, 3.131], [4.174, 4.428, 3.131], [0.0, 4.428, 3.131], [0.0, 10.331, 3.131], [-4.174, 4.428, 3.131], [0.0, 5.904, 5.218], [-4.174, 5.904, 5.218], [4.174, 5.904, 5.218], [0.0, 0.0, 5.218], [6.262, 7.38, 5.218], [2.087, 7.38, 5.218], [-6.262, 7.38, 5.218], [-2.087, 7.38, 5.218], [-4.184, 4.407, 7.286], [-0.01, 4.412, 7.288], [-0.005, 10.322, 7.289], [-2.095, 8.856, 7.304], [2.085, 2.95, 7.303], [4.169, 4.427, 7.303], [2.079, 8.837, 7.319], [-2.098, 2.936, 7.32], [-0.027, 5.899, 9.355], [-4.179, 5.892, 9.35], [8.329, 5.909, 9.357], [4.163, 5.886, 9.398], [-2.106, 7.372, 9.385], [-6.269, 7.36, 9.377], [2.074, 7.359, 9.416], [6.239, 7.377, 9.431], [-0.032, 4.383, 11.412], [-0.02, 10.286, 11.386], [-4.187, 4.437, 11.438], [2.056, 2.93, 11.467], [4.17, 4.368, 11.466], [2.098, 8.87, 11.488], [-2.076, 8.816, 11.497], [-2.14, 2.912, 11.565], [-4.225, 5.925, 13.498], [0.103, 5.805, 13.499], [-0.131, 11.655, 13.505], [-2.032, 7.284, 13.54], [1.913, 1.433, 13.559], [2.125, 7.469, 13.62], [4.034, 5.751, 13.594], [-2.137, 1.468, 13.738], [1.215, 3.489, 14.846], [-1.256, 3.045, 15.939], [-0.18, 10.319, 16.021], [2.517, 8.356, 16.067], [-2.06, 7.745, 16.068], [-3.948, 4.967, 16.094], [3.621, 3.889, 16.052], [-6.664, 7.074, 16.248], [5.37, 6.348, 16.315], [0.673, 5.637, 16.35], [0.229, 8.022, 17.674], [-1.755, 5.468, 17.743], [-4.315, 7.452, 17.704], [-6.259, 4.747, 17.666], [-3.463, 2.766, 17.74], [-2.403, 9.927, 17.727], [-0.666, 0.894, 17.798], [2.963, 6.192, 17.862], [1.369, 3.42, 17.91], [-1.11, 3.169, 19.292], [3.614, 3.833, 19.349], [-3.976, 5.112, 19.314], [-0.164, 10.349, 19.306], [-2.039, 7.692, 19.376], [2.542, 8.433, 19.364], [-6.661, 7.042, 19.388], [5.372, 6.405, 19.409], [0.656, 5.751, 19.393], [-1.666, 5.395, 20.971], [0.265, 8.044, 20.948], [-6.238, 4.784, 20.942], [1.242, 3.474, 20.956], [3.004, 6.143, 20.978], [-3.448, 2.829, 20.91], [-4.361, 7.398, 20.939], [-2.436, 9.995, 20.931], [-0.648, 0.842, 20.944], [-3.928, 5.092, 22.599], [-2.071, 7.719, 22.592], [-0.182, 10.352, 22.576], [-1.109, 3.124, 22.547], [0.729, 5.764, 22.589], [2.585, 8.408, 22.596], [-6.706, 7.075, 22.589], [3.549, 3.793, 22.552], [5.387, 6.414, 22.571], [-1.558, 5.406, 24.185], [0.225, 8.063, 24.2], [-6.223, 4.796, 24.261], [1.223, 3.484, 24.199], [3.13, 6.074, 24.185], [-3.417, 2.803, 24.216], [-4.441, 7.374, 24.208], [-2.518, 10.03, 24.229], [-0.674, 0.857, 24.213]]}}, {"contact_face": "(210)", "contact_strains_percent": [4.3, -1.0], "area_angstrom2": 73.9, "formula": "In61P33Pd24", "electron_barrier_eV": 0.39, "hole_barrier_eV": 0.95, "interface_energy_J_per_m2": 0.86, "k_mesh": [4, 4, 1], "largest_force_eV_per_angstrom": 0.053, "relaxation_settled": true, "thickest_mixed_layer_angstrom": 0.0, "contact_atoms": 51, "contact_atoms_over_3.6_angstrom_from_the_semiconductors": 32, "structure_from_the_learned_potential": {"lattice_angstrom": [[4.174, 5.904, 0.0], [-8.349, 5.904, 0.0], [3.947, -0.176, 36.447]], "species": ["In", "In", "In", "Pd", "Pd", "Pd", "In", "In", "In", "Pd", "Pd", "Pd", "In", "In", "In", "P", "P", "In", "In", "In", "P", "In", "In", "P", "P", "P", "In", "P", "P", "In", "In", "In", "In", "In", "P", "P", "P", "In", "In", "In", "P", "P", "P", "In", "In", "In", "P", "P", "P", "In", "In", "In", "P", "P", "P", "In", "In", "In", "P", "P", "P", "In", "In", "In", "P", "P", "P", "In", "P", "P", "In", "P", "In", "P", "In", "In", "In", "P", "P", "In", "In", "P", "In", "In", "In", "Pd", "Pd", "Pd", "In", "In", "In", "Pd", "Pd", "Pd", "In", "In", "In", "Pd", "Pd", "Pd", "In", "In", "In", "Pd", "Pd", "Pd", "In", "In", "In", "Pd", "Pd", "Pd", "In", "In", "In", "Pd", "Pd", "Pd"], "cartesian_positions_angstrom": [[-1.499, 2.832, -15.609], [-7.084, 6.754, -15.528], [-4.243, 4.874, -15.465], [-1.618, 5.605, -14.953], [-4.486, 7.594, -14.811], [1.217, 3.508, -14.816], [0.975, 6.344, -14.141], [-4.557, 10.23, -13.964], [-1.824, 8.323, -13.802], [-6.068, 5.27, -13.456], [-3.291, 3.3, -13.444], [-0.613, 1.183, -13.354], [-0.661, 3.933, -12.87], [-6.128, 7.986, -12.508], [-3.993, 5.364, -11.792], [-2.325, 1.845, -11.722], [-2.322, 7.341, -11.441], [-7.759, 5.696, -11.397], [-0.104, 6.122, -11.162], [-6.26, 8.78, -9.675], [-4.215, 4.404, -9.401], [-2.087, 2.993, -9.374], [-2.124, 8.822, -9.354], [-4.19, 10.343, -9.326], [0.048, 4.419, -9.286], [-6.24, 7.45, -7.409], [-4.21, 5.898, -7.323], [2.106, 7.386, -7.312], [-2.102, 7.346, -7.282], [-8.311, 5.954, -7.27], [0.018, 5.928, -7.244], [-2.087, 8.855, -5.218], [-6.262, 8.855, -5.218], [-2.087, 2.952, -5.218], [-4.174, 4.428, -5.218], [-4.174, 10.331, -5.218], [0.0, 4.428, -5.218], [-4.174, 5.904, -3.131], [-4.174, 11.807, -3.131], [0.0, 5.904, -3.131], [-2.087, 7.38, -3.131], [-6.262, 7.38, -3.131], [2.087, 7.38, -3.131], [-2.087, 8.855, -1.044], [-6.262, 8.855, -1.044], [-2.087, 2.952, -1.044], [-4.174, 4.428, -1.044], [-4.174, 10.331, -1.044], [0.0, 4.428, -1.044], [-4.174, 5.904, 1.044], [-8.349, 5.904, 1.044], [0.0, 5.904, 1.044], [-2.087, 7.38, 1.044], [-6.262, 7.38, 1.044], [2.087, 7.38, 1.044], [-2.087, 8.855, 3.131], [-6.262, 8.855, 3.131], [-2.087, 2.952, 3.131], [-4.174, 4.428, 3.131], [-4.174, 10.331, 3.131], [0.0, 4.428, 3.131], [-4.174, 5.904, 5.218], [-8.349, 5.904, 5.218], [0.0, 5.904, 5.218], [-2.087, 7.38, 5.218], [-6.262, 7.38, 5.218], [2.087, 7.38, 5.218], [2.037, 2.997, 7.239], [-4.202, 10.298, 7.3], [-0.036, 4.458, 7.308], [-2.103, 2.912, 7.329], [-4.143, 4.432, 7.321], [-2.073, 8.871, 7.338], [-6.322, 7.181, 9.093], [-4.095, 5.938, 9.393], [-4.3, 11.616, 9.475], [-0.115, 5.838, 9.498], [2.054, 7.386, 9.52], [-2.074, 7.52, 9.532], [-1.021, 3.556, 11.03], [-6.618, 8.009, 11.384], [-4.336, 4.859, 11.684], [-1.688, 8.697, 11.857], [-4.196, 10.963, 12.249], [1.423, 7.047, 12.304], [-2.711, 3.836, 13.134], [-5.81, 6.054, 13.194], [-0.225, 1.975, 13.24], [-3.154, 6.573, 13.716], [-0.228, 4.717, 13.862], [-5.753, 8.726, 13.956], [-0.602, 7.47, 14.105], [-3.042, 9.344, 14.18], [2.387, 5.536, 14.485], [-4.745, 4.216, 15.155], [-7.542, 6.232, 15.28], [-2.002, 2.33, 15.321], [-2.179, 5.103, 15.964], [-4.863, 6.958, 15.999], [0.728, 3.137, 16.03], [0.491, 5.904, 16.611], [-2.226, 7.83, 16.547], [-4.971, 9.778, 16.653], [-3.796, 2.718, 17.424], [-6.514, 4.636, 17.365], [-1.034, 0.715, 17.397], [-1.155, 3.488, 18.136], [-3.92, 5.41, 18.136], [-6.729, 7.392, 18.127], [-1.308, 6.244, 18.74], [-4.001, 8.162, 18.722], [1.481, 4.29, 18.713], [1.304, 7.022, 19.531], [-1.405, 8.968, 19.511], [-4.196, 10.91, 19.48], [-2.921, 3.775, 20.394], [-5.75, 5.758, 20.298], [-0.309, 1.907, 20.344]]}, "structure_relaxed_in_r2scan": {"lattice_angstrom": [[4.174, 5.904, 0.0], [-8.349, 5.904, 0.0], [3.956, -0.166, 36.47]], "species": ["In", "In", "In", "Pd", "Pd", "Pd", "In", "In", "In", "Pd", "Pd", "Pd", "In", "In", "In", "P", "P", "In", "In", "In", "P", "In", "In", "P", "P", "P", "In", "P", "P", "In", "In", "In", "In", "In", "P", "P", "P", "In", "In", "In", "P", "P", "P", "In", "In", "In", "P", "P", "P", "In", "In", "In", "P", "P", "P", "In", "In", "In", "P", "P", "P", "In", "In", "In", "P", "P", "P", "In", "P", "P", "In", "P", "In", "P", "In", "In", "In", "P", "P", "In", "In", "P", "In", "In", "In", "Pd", "Pd", "Pd", "In", "In", "In", "Pd", "Pd", "Pd", "In", "In", "In", "Pd", "Pd", "Pd", "In", "In", "In", "Pd", "Pd", "Pd", "In", "In", "In", "Pd", "Pd", "Pd", "In", "In", "In", "Pd", "Pd", "Pd"], "cartesian_positions_angstrom": [[-1.5, 2.845, -15.63], [-7.127, 6.752, -15.52], [-4.223, 4.836, -15.434], [-1.634, 5.643, -14.957], [-4.488, 7.577, -14.858], [1.246, 3.476, -14.789], [0.977, 6.328, -14.168], [-4.569, 10.232, -14.026], [-1.838, 8.336, -13.817], [-6.087, 5.282, -13.457], [-3.252, 3.22, -13.438], [-0.642, 1.237, -13.353], [-0.665, 3.962, -12.908], [-6.123, 7.96, -12.514], [-3.999, 5.353, -11.811], [-2.298, 1.791, -11.65], [-2.328, 7.336, -11.458], [-7.881, 5.637, -11.457], [-0.115, 6.132, -11.13], [-6.229, 8.788, -9.701], [-4.21, 4.402, -9.4], [-2.084, 2.998, -9.354], [-2.119, 8.822, -9.367], [-4.177, 10.348, -9.32], [0.053, 4.406, -9.283], [-6.235, 7.46, -7.409], [-4.21, 5.9, -7.325], [2.107, 7.382, -7.301], [-2.097, 7.351, -7.286], [-8.297, 5.962, -7.267], [0.02, 5.923, -7.247], [-2.087, 8.855, -5.218], [-6.262, 8.855, -5.218], [-2.087, 2.952, -5.218], [-4.174, 4.428, -5.218], [-4.174, 10.331, -5.218], [0.0, 4.428, -5.218], [-4.174, 5.904, -3.131], [-4.174, 11.807, -3.131], [0.0, 5.904, -3.131], [-2.087, 7.38, -3.131], [-6.262, 7.38, -3.131], [2.087, 7.38, -3.131], [-2.087, 8.855, -1.044], [-6.262, 8.855, -1.044], [-2.087, 2.952, -1.044], [-4.174, 4.428, -1.044], [-4.174, 10.331, -1.044], [0.0, 4.428, -1.044], [-4.174, 5.904, 1.044], [-8.349, 5.904, 1.044], [0.0, 5.904, 1.044], [-2.087, 7.38, 1.044], [-6.262, 7.38, 1.044], [2.087, 7.38, 1.044], [-2.087, 8.855, 3.131], [-6.262, 8.855, 3.131], [-2.087, 2.952, 3.131], [-4.174, 4.428, 3.131], [-4.174, 10.331, 3.131], [0.0, 4.428, 3.131], [-4.174, 5.904, 5.218], [-8.349, 5.904, 5.218], [0.0, 5.904, 5.218], [-2.087, 7.38, 5.218], [-6.262, 7.38, 5.218], [2.087, 7.38, 5.218], [2.035, 3.002, 7.238], [-4.2, 10.297, 7.296], [-0.039, 4.46, 7.296], [-2.1, 2.916, 7.319], [-4.149, 4.428, 7.307], [-2.074, 8.858, 7.347], [-6.335, 7.183, 9.098], [-4.103, 5.934, 9.376], [-4.297, 11.608, 9.49], [-0.128, 5.832, 9.494], [2.048, 7.393, 9.511], [-2.084, 7.517, 9.546], [-1.089, 3.534, 11.024], [-6.555, 8.057, 11.382], [-4.332, 4.822, 11.655], [-1.702, 8.708, 11.899], [-4.202, 10.987, 12.284], [1.461, 6.996, 12.354], [-2.717, 3.827, 13.166], [-5.776, 6.083, 13.192], [-0.188, 2.005, 13.247], [-3.131, 6.586, 13.724], [-0.221, 4.723, 13.871], [-5.73, 8.745, 13.955], [-0.576, 7.46, 14.167], [-3.045, 9.364, 14.251], [2.38, 5.51, 14.542], [-4.72, 4.216, 15.156], [-7.53, 6.244, 15.255], [-2.017, 2.338, 15.344], [-2.151, 5.138, 15.981], [-4.844, 6.976, 15.973], [0.709, 3.127, 16.016], [0.486, 5.91, 16.652], [-2.205, 7.84, 16.586], [-4.972, 9.77, 16.664], [-3.8, 2.71, 17.456], [-6.523, 4.656, 17.295], [-0.991, 0.738, 17.396], [-1.147, 3.5, 18.143], [-3.937, 5.404, 18.124], [-6.718, 7.393, 18.125], [-1.353, 6.215, 18.826], [-4.027, 8.131, 18.728], [1.492, 4.271, 18.717], [1.298, 7.034, 19.533], [-1.421, 8.989, 19.508], [-4.187, 10.886, 19.478], [-2.878, 3.814, 20.395], [-5.772, 5.782, 20.283], [-0.298, 1.891, 20.31]]}}, {"contact_face": "(100)", "contact_strains_percent": [4.3, -1.6], "area_angstrom2": 98.6, "formula": "In101P56Pd36", "electron_barrier_eV": 0.47, "hole_barrier_eV": 0.87, "interface_energy_J_per_m2": 0.83, "k_mesh": [4, 2, 1], "largest_force_eV_per_angstrom": 0.036, "relaxation_settled": true, "thickest_mixed_layer_angstrom": 0.0, "contact_atoms": 81, "contact_atoms_over_3.6_angstrom_from_the_semiconductors": 61, "structure_from_the_learned_potential": {"lattice_angstrom": [[4.174, 5.904, 0.0], [-12.523, 5.904, 0.0], [-4.939, 0.915, 44.945]], "species": ["In", "In", "In", "In", "In", "In", "In", "In", "In", "Pd", "Pd", "Pd", "Pd", "Pd", "Pd", "Pd", "Pd", "Pd", "In", "In", "In", "In", "In", "In", "In", "In", "In", "P", "In", "In", "P", "In", "P", "P", "In", "In", "In", "P", "P", "P", "P", "In", "In", "P", "P", "In", "P", "In", "In", "P", "In", "In", "In", "P", "P", "P", "P", "In", "In", "In", "In", "In", "In", "P", "P", "P", "P", "In", "In", "In", "In", "P", "P", "P", "P", "In", "In", "In", "In", "P", "P", "P", "P", "In", "In", "In", "In", "P", "P", "P", "P", "In", "In", "In", "In", "P", "P", "P", "P", "In", "In", "In", "In", "P", "P", "P", "P", "In", "In", "P", "P", "P", "P", "In", "In", "In", "P", "In", "P", "In", "In", "P", "P", "In", "In", "P", "P", "P", "P", "In", "In", "P", "In", "In", "P", "In", "P", "In", "P", "In", "In", "In", "In", "In", "In", "In", "In", "Pd", "In", "Pd", "Pd", "Pd", "Pd", "Pd", "Pd", "Pd", "Pd", "In", "In", "In", "In", "In", "In", "In", "In", "In", "Pd", "Pd", "Pd", "Pd", "Pd", "Pd", "Pd", "Pd", "Pd", "In", "In", "In", "In", "In", "In", "In", "In", "In", "Pd", "Pd", "Pd", "Pd", "Pd", "Pd", "Pd", "Pd", "Pd"], "cartesian_positions_angstrom": [[-5.575, 5.094, -19.338], [-8.329, 9.141, -19.262], [-2.421, 4.722, -19.378], [0.959, 4.0, -19.3], [-1.954, 7.969, -19.327], [1.526, 7.16, -19.273], [-5.299, 8.648, -19.239], [-8.979, 5.981, -19.17], [0.498, 0.865, -18.969], [-3.865, 6.705, -17.806], [-4.062, 3.108, -17.765], [-0.997, 2.968, -17.762], [-0.545, 6.076, -17.764], [-7.631, 3.968, -17.636], [-6.938, 6.888, -17.643], [2.879, 5.041, -17.599], [-6.62, 10.653, -17.474], [-10.737, 7.728, -16.294], [-8.317, 8.85, -16.209], [-5.503, 5.062, -16.164], [-2.485, 4.783, -16.201], [-1.92, 7.824, -16.121], [-2.639, 1.358, -16.092], [-5.18, 8.342, -16.04], [0.704, 4.309, -16.066], [-8.825, 5.756, -15.818], [-12.437, 5.985, -15.416], [-4.118, 4.583, -13.786], [-10.502, 8.576, -13.671], [-2.154, 2.735, -13.622], [-0.052, 4.258, -13.579], [-6.251, 3.022, -13.56], [-8.278, 4.661, -13.51], [-8.401, 10.222, -13.462], [-6.135, 8.966, -13.456], [-4.123, 5.954, -11.594], [-0.018, 5.847, -11.55], [-2.037, 7.424, -11.496], [-10.454, 7.326, -11.454], [-6.191, 7.442, -11.433], [-2.121, 1.417, -11.446], [4.15, 5.854, -11.403], [-8.293, 6.003, -11.392], [-4.156, 4.464, -9.472], [-0.024, 4.415, -9.419], [2.061, 2.948, -9.392], [-8.301, 4.453, -9.364], [-2.111, 2.943, -9.389], [-6.224, 2.965, -9.383], [-8.35, 10.292, -9.335], [-6.212, 8.89, -9.335], [-4.156, 5.89, -7.325], [-0.004, 5.89, -7.314], [-10.439, 7.375, -7.307], [-2.075, 7.38, -7.31], [-2.098, 1.471, -7.305], [-6.236, 7.373, -7.29], [4.168, 5.911, -7.283], [-8.336, 5.923, -7.28], [-6.262, 8.855, -5.218], [-6.262, 2.952, -5.218], [-10.436, 8.855, -5.218], [-2.087, 2.952, -5.218], [-8.349, 4.428, -5.218], [-4.174, 4.428, -5.218], [-8.349, 10.331, -5.218], [0.0, 4.428, -5.218], [-8.349, 5.904, -3.131], [-4.174, 5.904, -3.131], [-12.524, 5.904, -3.131], [0.0, 5.904, -3.131], [-6.262, 7.38, -3.131], [-2.087, 7.38, -3.131], [-10.436, 7.38, -3.131], [-2.087, 1.476, -3.131], [-6.262, 8.855, -1.044], [-6.262, 2.952, -1.044], [-10.436, 8.855, -1.044], [-2.087, 2.952, -1.044], [-8.349, 4.428, -1.044], [-4.174, 4.428, -1.044], [-8.349, 10.331, -1.044], [0.0, 4.428, -1.044], [-8.349, 5.904, 1.044], [-4.174, 5.904, 1.044], [-12.524, 5.904, 1.044], [0.0, 5.904, 1.044], [-6.262, 7.38, 1.044], [-2.087, 7.38, 1.044], [-10.436, 7.38, 1.044], [-2.087, 1.476, 1.044], [-6.262, 8.855, 3.131], [-6.262, 2.952, 3.131], [-10.436, 8.855, 3.131], [-2.087, 2.952, 3.131], [-8.349, 4.428, 3.131], [-4.174, 4.428, 3.131], [-8.349, 10.331, 3.131], [0.0, 4.428, 3.131], [-8.349, 5.904, 5.218], [-4.174, 5.904, 5.218], [-12.524, 5.904, 5.218], [0.0, 5.904, 5.218], [-6.262, 7.38, 5.218], [-2.087, 7.38, 5.218], [-10.436, 7.38, 5.218], [-2.087, 1.476, 5.218], [-6.263, 8.868, 7.288], [2.068, 2.955, 7.286], [-8.337, 4.418, 7.292], [-0.023, 4.419, 7.301], [-4.176, 4.429, 7.312], [-8.364, 10.323, 7.306], [-2.106, 2.938, 7.313], [-2.082, 8.841, 7.328], [-8.323, 5.925, 9.347], [-10.459, 7.33, 9.332], [-4.159, 5.916, 9.389], [-6.238, 7.397, 9.375], [-0.049, 5.888, 9.384], [4.124, 5.895, 9.393], [-2.138, 1.456, 9.41], [-2.089, 7.415, 9.476], [-6.241, 8.938, 11.414], [-10.493, 8.794, 11.4], [-0.071, 4.349, 11.429], [-8.312, 4.475, 11.444], [-8.4, 10.264, 11.449], [-4.157, 4.475, 11.506], [-2.146, 2.887, 11.537], [-6.236, 2.996, 11.603], [-10.532, 7.253, 13.446], [-8.273, 5.989, 13.477], [-4.217, 5.978, 13.572], [-6.251, 7.604, 13.543], [-0.124, 5.675, 13.596], [-2.185, 1.275, 13.542], [-8.452, 11.514, 13.663], [-2.072, 7.528, 13.795], [-10.379, 8.87, 15.432], [-6.828, 8.685, 15.863], [-0.616, 4.284, 16.049], [-4.098, 4.875, 16.124], [-7.351, 5.352, 16.073], [-1.469, 1.374, 16.026], [-3.511, 7.992, 16.22], [-0.495, 7.718, 16.177], [-8.752, 10.694, 16.284], [-10.466, 5.832, 16.221], [-8.757, 7.626, 17.515], [-4.929, 9.816, 17.744], [-5.644, 6.899, 17.684], [0.729, 2.014, 17.573], [-2.745, 3.109, 17.733], [-2.035, 6.035, 17.752], [1.016, 5.886, 17.693], [-6.01, 3.73, 17.834], [2.507, 3.765, 18.911], [-6.959, 8.864, 19.256], [-7.456, 5.626, 19.298], [-4.088, 5.003, 19.334], [-0.636, 4.155, 19.212], [-1.219, 0.994, 19.245], [-0.376, 7.635, 19.367], [-3.532, 8.031, 19.375], [-10.52, 6.07, 19.27], [0.778, 2.228, 20.632], [-8.331, 10.807, 20.905], [-8.805, 7.663, 20.868], [-2.615, 3.01, 20.86], [1.084, 5.604, 20.836], [-5.998, 3.789, 20.922], [-2.001, 6.001, 20.879], [-9.12, 4.059, 20.903], [-5.578, 6.932, 20.922], [2.302, 3.619, 22.458], [-10.559, 6.153, 22.457], [-6.916, 8.871, 22.502], [-0.692, 4.175, 22.495], [-1.243, 1.038, 22.424], [-4.005, 4.956, 22.485], [-0.347, 7.588, 22.477], [-7.41, 5.634, 22.494], [-3.479, 8.061, 22.464], [0.593, 2.076, 24.214], [-8.408, 10.87, 24.053], [-8.873, 7.69, 24.077], [-2.653, 2.945, 24.036], [1.006, 5.734, 24.084], [-5.88, 3.657, 24.044], [-1.983, 6.148, 24.194], [-9.022, 4.011, 24.036], [-5.419, 6.901, 24.065]]}, "structure_relaxed_in_r2scan": {"lattice_angstrom": [[4.174, 5.904, 0.0], [-12.523, 5.904, 0.0], [-4.913, 0.891, 44.977]], "species": ["In", "In", "In", "In", "In", "In", "In", "In", "In", "Pd", "Pd", "Pd", "Pd", "Pd", "Pd", "Pd", "Pd", "Pd", "In", "In", "In", "In", "In", "In", "In", "In", "In", "P", "In", "In", "P", "In", "P", "P", "In", "In", "In", "P", "P", "P", "P", "In", "In", "P", "P", "In", "P", "In", "In", "P", "In", "In", "In", "P", "P", "P", "P", "In", "In", "In", "In", "In", "In", "P", "P", "P", "P", "In", "In", "In", "In", "P", "P", "P", "P", "In", "In", "In", "In", "P", "P", "P", "P", "In", "In", "In", "In", "P", "P", "P", "P", "In", "In", "In", "In", "P", "P", "P", "P", "In", "In", "In", "In", "P", "P", "P", "P", "In", "In", "P", "P", "P", "P", "In", "In", "In", "P", "In", "P", "In", "In", "P", "P", "In", "In", "P", "P", "P", "P", "In", "In", "P", "In", "In", "P", "In", "P", "In", "P", "In", "In", "In", "In", "In", "In", "In", "In", "Pd", "In", "Pd", "Pd", "Pd", "Pd", "Pd", "Pd", "Pd", "Pd", "In", "In", "In", "In", "In", "In", "In", "In", "In", "Pd", "Pd", "Pd", "Pd", "Pd", "Pd", "Pd", "Pd", "Pd", "In", "In", "In", "In", "In", "In", "In", "In", "In", "Pd", "Pd", "Pd", "Pd", "Pd", "Pd", "Pd", "Pd", "Pd"], "cartesian_positions_angstrom": [[-5.588, 5.119, -19.378], [-8.389, 9.17, -19.294], [-2.422, 4.752, -19.403], [0.92, 4.025, -19.315], [-1.955, 7.984, -19.34], [1.504, 7.197, -19.276], [-5.32, 8.646, -19.245], [-9.001, 6.012, -19.19], [0.498, 0.899, -18.969], [-3.871, 6.69, -17.843], [-4.097, 3.19, -17.812], [-1.027, 2.98, -17.784], [-0.527, 6.091, -17.758], [-7.619, 3.963, -17.699], [-6.962, 6.919, -17.679], [2.816, 5.108, -17.615], [-6.628, 10.644, -17.533], [-10.748, 7.676, -16.255], [-8.366, 8.864, -16.269], [-5.515, 5.093, -16.185], [-2.491, 4.824, -16.217], [-1.939, 7.865, -16.146], [-2.676, 1.405, -16.105], [-5.206, 8.359, -16.078], [0.684, 4.288, -16.064], [-8.811, 5.735, -15.846], [-12.466, 5.928, -15.415], [-4.112, 4.587, -13.787], [-10.524, 8.526, -13.655], [-2.169, 2.722, -13.621], [-0.036, 4.228, -13.56], [-6.217, 3.0, -13.557], [-8.236, 4.667, -13.515], [-8.387, 10.142, -13.466], [-6.074, 8.944, -13.457], [-4.107, 5.936, -11.588], [-0.008, 5.839, -11.56], [-2.029, 7.417, -11.487], [-10.451, 7.293, -11.43], [-6.167, 7.434, -11.421], [-2.102, 1.4, -11.446], [4.16, 5.817, -11.42], [-8.273, 5.997, -11.392], [-4.144, 4.457, -9.461], [-0.022, 4.418, -9.419], [2.056, 2.942, -9.397], [-8.289, 4.453, -9.361], [-2.099, 2.931, -9.396], [-6.215, 2.961, -9.384], [-8.349, 10.279, -9.336], [-6.2, 8.889, -9.341], [-4.152, 5.89, -7.33], [-0.0, 5.887, -7.319], [-10.437, 7.375, -7.304], [-2.071, 7.382, -7.305], [-2.094, 1.471, -7.301], [-6.232, 7.378, -7.288], [4.17, 5.906, -7.293], [-8.331, 5.923, -7.285], [-6.262, 8.855, -5.218], [-6.262, 2.952, -5.218], [-10.436, 8.855, -5.218], [-2.087, 2.952, -5.218], [-8.349, 4.428, -5.218], [-4.174, 4.428, -5.218], [-8.349, 10.331, -5.218], [0.0, 4.428, -5.218], [-8.349, 5.904, -3.131], [-4.174, 5.904, -3.131], [-12.524, 5.904, -3.131], [0.0, 5.904, -3.131], [-6.262, 7.38, -3.131], [-2.087, 7.38, -3.131], [-10.436, 7.38, -3.131], [-2.087, 1.476, -3.131], [-6.262, 8.855, -1.044], [-6.262, 2.952, -1.044], [-10.436, 8.855, -1.044], [-2.087, 2.952, -1.044], [-8.349, 4.428, -1.044], [-4.174, 4.428, -1.044], [-8.349, 10.331, -1.044], [0.0, 4.428, -1.044], [-8.349, 5.904, 1.044], [-4.174, 5.904, 1.044], [-12.524, 5.904, 1.044], [0.0, 5.904, 1.044], [-6.262, 7.38, 1.044], [-2.087, 7.38, 1.044], [-10.436, 7.38, 1.044], [-2.087, 1.476, 1.044], [-6.262, 8.855, 3.131], [-6.262, 2.952, 3.131], [-10.436, 8.855, 3.131], [-2.087, 2.952, 3.131], [-8.349, 4.428, 3.131], [-4.174, 4.428, 3.131], [-8.349, 10.331, 3.131], [0.0, 4.428, 3.131], [-8.349, 5.904, 5.218], [-4.174, 5.904, 5.218], [-12.524, 5.904, 5.218], [0.0, 5.904, 5.218], [-6.262, 7.38, 5.218], [-2.087, 7.38, 5.218], [-10.436, 7.38, 5.218], [-2.087, 1.476, 5.218], [-6.258, 8.87, 7.289], [2.071, 2.952, 7.293], [-8.335, 4.425, 7.291], [-0.02, 4.419, 7.296], [-4.172, 4.43, 7.304], [-8.362, 10.324, 7.302], [-2.102, 2.935, 7.316], [-2.079, 8.842, 7.329], [-8.315, 5.926, 9.352], [-10.459, 7.323, 9.334], [-4.153, 5.913, 9.381], [-6.231, 7.398, 9.366], [-0.039, 5.881, 9.386], [4.121, 5.89, 9.396], [-2.134, 1.46, 9.409], [-2.081, 7.409, 9.46], [-6.226, 8.928, 11.407], [-10.483, 8.766, 11.416], [-0.053, 4.341, 11.427], [-8.297, 4.471, 11.436], [-8.396, 10.241, 11.429], [-4.152, 4.468, 11.484], [-2.137, 2.884, 11.543], [-6.227, 2.983, 11.59], [-10.516, 7.201, 13.466], [-8.217, 5.984, 13.473], [-4.178, 5.948, 13.558], [-6.206, 7.607, 13.54], [-0.14, 5.659, 13.597], [-2.179, 1.256, 13.524], [-8.478, 11.482, 13.648], [-2.072, 7.539, 13.789], [-10.408, 8.876, 15.43], [-6.803, 8.678, 15.881], [-0.662, 4.32, 16.065], [-4.113, 4.906, 16.138], [-7.369, 5.376, 16.113], [-1.494, 1.36, 16.021], [-3.522, 8.023, 16.219], [-0.503, 7.74, 16.186], [-8.726, 10.668, 16.256], [-10.475, 5.873, 16.253], [-8.745, 7.634, 17.565], [-4.948, 9.846, 17.758], [-5.624, 6.891, 17.708], [0.679, 2.058, 17.567], [-2.75, 3.121, 17.742], [-2.069, 6.101, 17.784], [0.997, 5.897, 17.721], [-6.012, 3.696, 17.862], [2.516, 3.787, 18.901], [-6.963, 8.9, 19.269], [-7.462, 5.624, 19.288], [-4.1, 5.016, 19.344], [-0.656, 4.178, 19.204], [-1.225, 1.01, 19.259], [-0.386, 7.644, 19.392], [-3.542, 8.034, 19.392], [-10.549, 6.097, 19.296], [0.782, 2.287, 20.612], [-8.364, 10.821, 20.921], [-8.766, 7.61, 20.867], [-2.634, 3.005, 20.857], [1.094, 5.583, 20.844], [-5.994, 3.768, 20.929], [-1.995, 6.0, 20.884], [-9.113, 4.093, 20.907], [-5.618, 6.95, 20.894], [2.317, 3.594, 22.468], [-10.574, 6.176, 22.46], [-6.902, 8.891, 22.517], [-0.702, 4.163, 22.508], [-1.252, 1.036, 22.447], [-4.0, 4.965, 22.49], [-0.342, 7.546, 22.502], [-7.402, 5.634, 22.503], [-3.488, 8.054, 22.463], [0.583, 2.105, 24.22], [-8.408, 10.854, 24.099], [-8.836, 7.674, 24.091], [-2.697, 2.948, 24.042], [1.012, 5.662, 24.136], [-5.873, 3.639, 24.027], [-1.997, 6.182, 24.242], [-8.989, 4.012, 24.064], [-5.408, 6.901, 24.083]]}}, {"contact_face": "(110)", "contact_strains_percent": [4.3, 4.3], "area_angstrom2": 49.3, "formula": "In42P24Pd16", "electron_barrier_eV": 0.42, "hole_barrier_eV": 0.92, "interface_energy_J_per_m2": 0.76, "k_mesh": [4, 4, 1], "largest_force_eV_per_angstrom": 0.069, "relaxation_settled": true, "thickest_mixed_layer_angstrom": 0.0, "contact_atoms": 34, "contact_atoms_over_3.6_angstrom_from_the_semiconductors": 24, "structure_from_the_learned_potential": {"lattice_angstrom": [[0.0, 5.904, 0.0], [-8.349, 0.0, 0.0], [-0.437, 2.424, 38.541]], "species": ["In", "In", "In", "Pd", "Pd", "Pd", "In", "Pd", "Pd", "In", "In", "P", "In", "In", "P", "In", "P", "In", "P", "P", "P", "In", "In", "In", "In", "P", "P", "In", "In", "P", "P", "In", "In", "P", "P", "In", "In", "P", "P", "In", "In", "P", "P", "In", "In", "P", "P", "In", "In", "P", "P", "P", "In", "In", "P", "P", "In", "P", "In", "In", "Pd", "In", "In", "Pd", "Pd", "Pd", "In", "Pd", "In", "In", "Pd", "Pd", "Pd", "In", "In", "In", "Pd", "Pd", "Pd", "In", "In", "In"], "cartesian_positions_angstrom": [[-0.171, 4.015, -16.052], [-3.05, 2.02, -15.875], [-5.593, 0.218, -15.835], [-2.985, 4.884, -16.013], [-5.678, 3.243, -15.819], [-8.168, 1.268, -15.864], [-1.51, 0.077, -14.008], [-7.28, 5.106, -13.897], [-1.593, 2.976, -13.756], [-4.252, 4.117, -13.646], [-7.101, 2.415, -13.591], [-2.031, 1.652, -11.714], [-4.111, 0.06, -11.514], [-8.34, 5.808, -11.412], [-6.272, 1.438, -11.398], [-2.104, 2.928, -9.448], [-4.143, 4.474, -9.402], [-6.235, 2.994, -9.38], [-0.018, 4.39, -9.339], [-2.09, 1.483, -7.33], [-6.247, 1.481, -7.31], [-4.164, 5.904, -7.292], [-0.001, 0.02, -7.29], [-2.087, 2.952, -5.218], [-6.262, 2.952, -5.218], [-4.174, 4.428, -5.218], [0.0, 4.428, -5.218], [0.0, 0.0, -3.131], [-4.174, 0.0, -3.131], [-2.087, 1.476, -3.131], [-6.262, 1.476, -3.131], [-6.262, 2.952, -1.044], [-2.087, 2.952, -1.044], [0.0, 4.428, -1.044], [-4.174, 4.428, -1.044], [-4.174, 0.0, 1.044], [0.0, 0.0, 1.044], [-6.262, 1.476, 1.044], [-2.087, 1.476, 1.044], [-2.087, 2.952, 3.131], [-6.262, 2.952, 3.131], [-4.174, 4.428, 3.131], [0.0, 4.428, 3.131], [0.0, 0.0, 5.218], [-4.174, 0.0, 5.218], [-2.087, 1.476, 5.218], [-6.262, 1.476, 5.218], [-6.261, 2.945, 7.297], [-2.102, 2.972, 7.295], [-8.345, 4.41, 7.3], [-4.189, 4.442, 7.328], [-2.061, 1.466, 9.358], [-0.02, 5.862, 9.394], [-4.165, 0.053, 9.408], [-6.298, 1.471, 9.387], [-4.119, 4.374, 11.392], [-6.3, 3.047, 11.394], [-0.083, 4.474, 11.568], [-2.12, 2.711, 11.56], [-0.525, 0.259, 13.516], [-0.4, 2.982, 13.747], [-3.412, 4.543, 13.85], [-5.845, 1.936, 13.885], [-3.021, 1.48, 13.938], [-7.496, 1.083, 15.86], [-1.617, 5.164, 15.871], [-7.278, 4.209, 15.729], [-4.507, 3.325, 15.995], [-4.538, 0.407, 16.062], [-1.707, 2.359, 16.08], [-0.38, 3.495, 18.242], [-6.126, 5.214, 18.011], [-3.21, 1.569, 18.273], [-0.492, 0.455, 18.262], [-6.094, 2.346, 18.097], [-3.215, 4.434, 18.151], [-7.445, 1.731, 20.459], [-4.631, 3.381, 20.321], [-2.146, 5.459, 20.417], [-7.363, 4.565, 20.4], [-4.805, 0.487, 20.301], [-1.844, 2.596, 20.487]]}, "structure_relaxed_in_r2scan": {"lattice_angstrom": [[0.0, 5.904, 0.0], [-8.349, 0.0, 0.0], [-0.344, 2.29, 38.6]], "species": ["In", "In", "In", "Pd", "Pd", "Pd", "In", "Pd", "Pd", "In", "In", "P", "In", "In", "P", "In", "P", "In", "P", "P", "P", "In", "In", "In", "In", "P", "P", "In", "In", "P", "P", "In", "In", "P", "P", "In", "In", "P", "P", "In", "In", "P", "P", "In", "In", "P", "P", "In", "In", "P", "P", "P", "In", "In", "P", "P", "In", "P", "In", "In", "Pd", "In", "In", "Pd", "Pd", "Pd", "In", "Pd", "In", "In", "Pd", "Pd", "Pd", "In", "In", "In", "Pd", "Pd", "Pd", "In", "In", "In"], "cartesian_positions_angstrom": [[-0.202, 4.044, -16.091], [-2.996, 2.037, -15.895], [-5.624, 0.226, -15.828], [-3.006, 4.946, -16.039], [-5.646, 3.181, -15.834], [-8.248, 1.243, -15.923], [-1.527, 0.051, -13.982], [-7.288, 5.076, -13.918], [-1.533, 2.969, -13.773], [-4.236, 4.111, -13.661], [-7.081, 2.382, -13.63], [-2.011, 1.621, -11.685], [-4.095, 0.042, -11.502], [-8.31, 5.775, -11.423], [-6.258, 1.444, -11.414], [-2.1, 2.927, -9.439], [-4.143, 4.467, -9.394], [-6.236, 2.994, -9.386], [-0.018, 4.388, -9.329], [-2.087, 1.483, -7.321], [-6.245, 1.486, -7.31], [-4.163, 5.908, -7.292], [0.006, 0.026, -7.29], [-2.087, 2.952, -5.218], [-6.262, 2.952, -5.218], [-4.174, 4.428, -5.218], [0.0, 4.428, -5.218], [0.0, 0.0, -3.131], [-4.174, 0.0, -3.131], [-2.087, 1.476, -3.131], [-6.262, 1.476, -3.131], [-6.262, 2.952, -1.044], [-2.087, 2.952, -1.044], [0.0, 4.428, -1.044], [-4.174, 4.428, -1.044], [-4.174, 0.0, 1.044], [0.0, 0.0, 1.044], [-6.262, 1.476, 1.044], [-2.087, 1.476, 1.044], [-2.087, 2.952, 3.131], [-6.262, 2.952, 3.131], [-4.174, 4.428, 3.131], [0.0, 4.428, 3.131], [0.0, 0.0, 5.218], [-4.174, 0.0, 5.218], [-2.087, 1.476, 5.218], [-6.262, 1.476, 5.218], [-6.254, 2.952, 7.293], [-2.095, 2.986, 7.29], [-8.34, 4.419, 7.292], [-4.185, 4.454, 7.321], [-2.045, 1.483, 9.351], [-0.013, 5.872, 9.385], [-4.152, 0.075, 9.398], [-6.292, 1.481, 9.374], [-4.095, 4.393, 11.373], [-6.272, 3.063, 11.372], [-0.07, 4.501, 11.566], [-2.109, 2.723, 11.555], [-0.513, 0.255, 13.564], [-0.524, 3.041, 13.805], [-3.439, 4.558, 13.839], [-5.885, 1.932, 13.854], [-3.036, 1.496, 13.963], [-7.511, 1.053, 15.847], [-1.752, 5.323, 15.998], [-7.292, 4.196, 15.721], [-4.573, 3.358, 15.981], [-4.588, 0.408, 16.056], [-1.72, 2.414, 16.113], [-0.432, 3.533, 18.263], [-6.151, 5.203, 18.049], [-3.17, 1.462, 18.231], [-0.42, 0.475, 18.289], [-6.078, 2.349, 18.113], [-3.255, 4.374, 18.198], [-7.353, 1.634, 20.493], [-4.673, 3.386, 20.43], [-2.056, 5.417, 20.417], [-7.354, 4.507, 20.443], [-4.753, 0.436, 20.341], [-1.823, 2.496, 20.486]]}}], "notes_on_the_results": {"notes": ["the chemical potentials given are in the middle of the range that the two crystals allow; the search could add or remove atoms at those, as if from a reservoir, and the interface energy includes what that gained; had the two crystals been their only source, with pure elements left over, the same cells would give about 1.0 J/m², or less if those elements reacted in turn"]}, "run_times": ["structure search with the learned potential PET-MAD, 5 runs (82 to 195 atoms): 482 to 877 s each on 16 vCPUs (AMD EPYC, Intel Xeon).", "r²SCAN relaxation in our DFT code, 2 runs (193 to 195 atoms): 136 to 364 s each on 60 vCPUs (AMD EPYC, Intel Xeon).", "r²SCAN single point in our DFT code (195 atoms): 926 s on 60 vCPUs (AMD EPYC).", "r²SCAN relaxation in our DFT code, 2 runs (82 to 118 atoms): 139 to 141 s each on 16 vCPUs (Intel Xeon).", "r²SCAN single point in our DFT code, 2 runs (82 to 118 atoms): 85 to 166 s each on 16 vCPUs (AMD EPYC, Intel Xeon).", "r²SCAN single point in our DFT code (193 atoms): 259 s on 60 vCPUs (AMD EPYC)."]}